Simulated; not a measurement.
{"material": "amorphous SiO₂/largely crystalline HfO₂ with an oxide layer of 50% In and 50% Sn", "family": "dipole layers between amorphous silica and largely crystalline hafnia", "design": {"dopant": "Sn", "codopant": "In", "share": 50}, "added_cations_1e14_per_cm2": {"In": 3.63, "Sn": 3.63}, "method": "Learned potentials made this structure. NEP89 quenched the two films, and PET-MAD relaxed them, and then, with every mass set to 25 u, melted the middle of the stack at 5000 K, held it at 3200 K for 4.5 ps, cooled it to 1400 K in 9 ps and then to 100 K, and relaxed it. r²SCAN at 500 eV (PAW, Γ point, dipole correction) then relaxed it for up to 12 steps, towards 0.12 eV/Å. Atoms tagged 0 stayed where the potentials put them, and those tagged 2 moved as one body. The undoped stacks' and crystalline oxides' values were calculated beforehand in the DFT code, with the same PAW files. A threshold shift is the vacuum step of a blank, which is the same stack with a layer of HfO₂, less this stack's.", "check_against_measurements": "This method missed its check: for six elements, differences between mean shifts were 0.32 V off, where 0.25 was allowed and predicting no change gives 0.44. That supports a large change's direction, and not its size. The other quantities are unchecked. No measured shift was compared for In. No measured shift was compared for Sn.", "limits": "There is no silicon channel, gate metal or fixed charge, and the layer was put at the interface by hand. The potentials have no explicit long-range electrostatics. PET-MAD's energies favour large dipoles more than r²SCAN's do, so it probably exaggerates differences between layers. The slab's free faces can set its gap. The melt's height is fixed by an assumed volume for each oxide, which the added thickness mostly repeats.", "note": "This is one small glass. Its step scatters from glass to glass by 0.6 to 1.2 V, depending on the layer, so only the mean of many is a prediction. A state's shares are as the DFT code divides it among the atoms, and another division would give other shares.", "zero_of_the_shifts": "The blank only adds HfO₂ to HfO₂, which should shift nothing, yet its vacuum step lies 0.26 ± 0.05 V from that of the stack with no layer, for an unknown cause. So the zero of these shifts is unsure by about that much, and those from the blank were mostly more negative than the measured ones. This layer's mean shift is negative from the blank and positive from the stack with no layer, so the calculation doesn't show which way it moves a threshold.", "threshold_shift_of_all_cells_V": {"mean": -0.106, "standard_error": 0.069, "cells": 125, "mean_from_the_stack_with_no_layer": 0.149}, "r2SCAN": {"vacuum_step_hafnia_less_silica_eV": -1.919, "slab_gap_eV": 3.19, "highest_filled_state_shares": {"O": 0.94, "Si": 0.0, "Hf": 0.04, "Sn": 0.0, "In": 0.01}, "lowest_empty_state_shares": {"O": 0.59, "Si": 0.03, "Hf": 0.05, "Sn": 0.2, "In": 0.14}, "threshold_shift_V": 0.55, "largest_force_left_eV_per_angstrom": 0.116, "dopants": {"In": {"effective_coordination_number": 4.79, "oxygen_bond_angstrom": 2.128, "share_of_its_oxygens_on_Si": 0.33, "share_of_its_oxygens_on_Hf": 0.67}, "Sn": {"effective_coordination_number": 4.77, "oxygen_bond_angstrom": 2.017, "share_of_its_oxygens_on_Si": 0.37, "share_of_its_oxygens_on_Hf": 0.63}}, "Si_O_Si_bridges": 40, "oxygens_on_one_Si": 16, "O_O_bonds": 0}, "structure_from_the_learned_potentials": {"cell_angstrom": [10.5, 10.5, 29.0], "elements": "O O Si O O O O Si Si O O Si O O O Si O O Si Si Si O O Si O O O Si O O Si Si O O O O O Si Si O O O Si Si O O Si O O Si O O O O O O O O O Si O Si Si O O O O Si Si O O Si Hf O O O Hf Hf O O O Hf O Hf O Hf Hf O O Hf Hf O O O O Hf O O O O Hf Hf O Hf Hf O O O O O O O O O Hf Hf Hf Hf O O O O O Hf O O Hf O O O O Hf O O O Hf Hf O O O Hf O O O O Sn Sn In O O O O Sn Sn O O O In In In O O O O O O", "tags": "1000101110101100011011011111001100111011010100010001010111100101000010001122121211112122222221222112121221121122111212221221111111121222112212211111111111111111111111", "positions_angstrom": [[9.95, 2.118, 11.034], [0.514, 7.755, 8.051], [7.578, 5.099, 6.09], [5.448, 2.96, 7.444], [0.19, 10.033, 10.928], [6.96, 9.418, 5.873], [8.036, 7.733, 11.016], [0.986, 2.687, 11.189], [2.741, 0.481, 9.598], [1.35, 4.02, 5.506], [8.97, 0.71, 14.547], [0.034, 3.964, 6.49], [1.697, 1.585, 10.205], [5.31, 8.796, 15.996], [3.249, 5.728, 5.736], [6.077, 6.374, 8.344], [7.47, 6.648, 5.516], [9.97, 6.32, 9.854], [9.635, 0.657, 10.314], [3.808, 7.034, 6.5], [2.777, 4.959, 10.18], [8.406, 5.054, 11.404], [5.039, 7.69, 5.671], [5.776, 2.231, 12.181], [9.939, 6.817, 12.505], [6.009, 9.307, 10.218], [4.057, 3.998, 9.71], [6.411, 7.864, 10.876], [6.71, 7.757, 7.777], [0.316, 5.029, 7.682], [6.68, 0.252, 9.885], [1.563, 9.742, 11.823], [4.504, 6.445, 7.874], [2.979, 3.756, 7.577], [7.06, 1.909, 13.193], [2.921, 10.106, 10.988], [1.344, 2.935, 12.796], [4.164, 3.02, 8.401], [9.083, 6.508, 11.172], [6.011, 1.546, 10.683], [4.05, 3.232, 5.253], [1.642, 8.192, 12.311], [5.555, 2.891, 5.838], [7.351, 0.829, 14.429], [9.461, 0.794, 8.684], [3.743, 1.508, 8.81], [9.966, 0.881, 7.154], [8.132, 0.182, 10.625], [0.534, 10.145, 6.842], [2.902, 4.169, 5.986], [2.411, 9.718, 8.581], [6.05, 6.551, 9.944], [6.595, 4.036, 5.326], [5.708, 7.755, 12.317], [0.008, 2.388, 6.878], [5.883, 3.899, 12.33], [0.174, 8.399, 14.499], [3.331, 5.753, 11.441], [1.497, 0.142, 13.205], [0.559, 6.25, 8.692], [9.084, 4.483, 5.924], [4.083, 9.776, 16.497], [1.488, 8.949, 7.496], [2.106, 6.063, 9.184], [8.576, 0.774, 6.344], [6.12, 1.372, 5.663], [6.996, 5.216, 7.625], [7.029, 0.372, 6.599], [0.691, 7.36, 13.354], [2.605, 8.134, 6.61], [6.599, 0.377, 8.223], [6.583, 7.89, 6.152], [1.127, 1.965, 17.369], [5.606, 7.581, 18.632], [6.39, 5.412, 23.739], [1.471, 0.164, 21.933], [1.194, 5.346, 17.671], [2.582, 8.911, 22.215], [10.178, 1.911, 18.782], [9.248, 3.663, 21.734], [2.9, 8.725, 16.868], [4.534, 5.064, 16.227], [10.39, 5.105, 19.159], [9.129, 3.556, 19.599], [3.948, 1.914, 23.703], [9.569, 7.227, 19.581], [10.496, 0.161, 23.32], [4.001, 0.165, 21.739], [9.197, 1.914, 23.694], [2.585, 1.914, 22.224], [7.832, 5.412, 22.211], [9.195, 5.417, 23.69], [6.392, 8.907, 23.739], [5.263, 1.887, 19.376], [1.139, 1.912, 23.747], [5.247, 0.159, 23.324], [3.999, 3.661, 21.74], [0.963, 7.259, 18.566], [0.301, 10.332, 16.848], [6.718, 3.66, 21.932], [3.85, 6.91, 19.476], [5.245, 7.159, 23.317], [7.692, 8.172, 15.809], [5.246, 3.66, 23.325], [7.834, 1.911, 22.217], [8.158, 5.469, 20.134], [5.111, 5.256, 19.707], [1.468, 3.662, 21.934], [7.701, 3.549, 18.187], [6.562, 5.558, 16.515], [9.246, 7.161, 21.728], [6.718, 0.161, 21.93], [10.471, 9.297, 19.483], [1.423, 5.984, 13.927], [6.762, 8.802, 17.544], [10.493, 3.662, 23.322], [6.176, 8.007, 14.237], [2.582, 5.414, 22.217], [1.138, 5.415, 23.741], [9.25, 0.166, 21.732], [8.283, 7.146, 18.004], [3.996, 7.16, 21.733], [6.391, 1.908, 23.743], [3.893, 0.363, 19.608], [7.568, 0.164, 18.071], [8.06, 1.877, 20.197], [8.969, 0.166, 19.581], [2.356, 0.519, 18.283], [2.865, 1.972, 20.218], [3.69, 0.478, 15.551], [6.702, 1.526, 15.776], [10.493, 7.162, 23.314], [8.077, 8.851, 20.052], [1.465, 7.162, 21.922], [3.948, 8.91, 23.689], [7.832, 8.911, 22.209], [3.865, 3.622, 19.456], [6.675, 9.94, 13.969], [6.716, 7.161, 21.922], [1.14, 8.909, 23.739], [8.441, 6.287, 15.879], [9.197, 8.913, 23.685], [3.946, 5.415, 23.695], [0.477, 3.751, 16.552], [1.424, 4.076, 10.51], [1.443, 9.174, 18.123], [7.571, 4.589, 13.085], [3.445, 5.467, 13.351], [3.044, 8.872, 19.877], [4.324, 1.8, 12.655], [1.137, 1.732, 15.264], [4.978, 3.503, 17.469], [0.217, 10.382, 14.827], [6.432, 1.998, 17.691], [4.943, 10.255, 17.87], [10.334, 6.148, 16.36], [2.67, 5.365, 20.082], [0.461, 3.967, 14.486], [6.771, 5.58, 18.6], [2.937, 1.766, 14.092], [4.695, 6.45, 14.673], [7.445, 6.392, 14.015], [3.306, 5.96, 17.532], [8.915, 4.395, 14.544], [3.413, 3.97, 14.873], [2.297, 3.472, 18.145]]}, "structure_after_r2SCAN": {"cell_angstrom": [10.5, 10.5, 29.0], "elements": "O O Si O O O O Si Si O O Si O O O Si O O Si Si Si O O Si O O O Si O O Si Si O O O O O Si Si O O O Si Si O O Si O O Si O O O O O O O O O Si O Si Si O O O O Si Si O O Si Hf O O O Hf Hf O O O Hf O Hf O Hf Hf O O Hf Hf O O O O Hf O O O O Hf Hf O Hf Hf O O O O O O O O O Hf Hf Hf Hf O O O O O Hf O O Hf O O O O Hf O O O Hf Hf O O O Hf O O O O Sn Sn In O O O O Sn Sn O O O In In In O O O O O O", "tags": "1000101110101100011011011111001100111011010100010001010111100101000010001122121211112122222221222112121221121122111212221221111111121222112212211111111111111111111111", "positions_angstrom": [[9.968, 2.016, 11.05], [0.514, 7.755, 8.051], [7.578, 5.099, 6.09], [5.448, 2.96, 7.444], [0.191, 9.916, 10.783], [6.96, 9.418, 5.873], [8.023, 7.554, 11.157], [1.003, 2.585, 11.226], [2.777, 0.445, 9.608], [1.35, 4.02, 5.506], [8.981, 0.359, 14.364], [0.034, 3.964, 6.49], [1.744, 1.524, 10.25], [5.292, 8.224, 15.852], [3.249, 5.728, 5.736], [6.077, 6.374, 8.344], [7.47, 6.648, 5.516], [9.901, 6.272, 9.789], [9.636, 0.581, 10.29], [3.808, 7.034, 6.5], [2.763, 4.915, 10.175], [8.281, 4.829, 11.194], [5.039, 7.69, 5.671], [5.701, 1.93, 12.138], [9.972, 6.32, 12.434], [6.067, 9.172, 10.188], [4.053, 3.969, 9.718], [6.412, 7.739, 10.882], [6.71, 7.757, 7.777], [0.316, 5.029, 7.682], [6.699, 0.13, 9.851], [1.53, 9.512, 11.674], [4.504, 6.445, 7.874], [2.979, 3.756, 7.577], [7.025, 1.559, 13.053], [2.92, 9.973, 10.944], [1.353, 2.716, 12.841], [4.164, 3.02, 8.401], [9.024, 6.275, 11.12], [5.942, 1.378, 10.613], [4.05, 3.232, 5.253], [1.515, 7.924, 12.025], [5.555, 2.891, 5.838], [7.363, 0.456, 14.258], [9.461, 0.794, 8.684], [3.743, 1.508, 8.81], [9.966, 0.881, 7.154], [8.139, 0.098, 10.61], [0.534, 10.145, 6.842], [2.902, 4.169, 5.986], [2.411, 9.718, 8.581], [6.084, 6.448, 9.932], [6.595, 4.036, 5.326], [5.587, 7.57, 12.238], [0.008, 2.388, 6.878], [5.767, 3.6, 12.345], [0.195, 7.97, 14.335], [3.36, 5.722, 11.406], [1.44, -0.213, 13.109], [0.559, 6.25, 8.692], [9.084, 4.483, 5.924], [4.054, 9.202, 16.31], [1.488, 8.949, 7.496], [2.081, 6.031, 9.213], [8.576, 0.774, 6.344], [6.12, 1.372, 5.663], [6.996, 5.216, 7.625], [7.029, 0.372, 6.599], [0.755, 7.008, 13.145], [2.605, 8.134, 6.61], [6.599, 0.377, 8.223], [6.583, 7.89, 6.152], [1.096, 1.395, 17.232], [5.564, 6.898, 18.379], [6.261, 4.777, 23.444], [1.342, -0.471, 21.638], [1.203, 4.72, 17.496], [2.453, 8.276, 21.92], [10.156, 1.297, 18.66], [9.118, 3.027, 21.44], [2.808, 8.188, 16.57], [4.551, 4.581, 16.004], [10.338, 4.505, 18.94], [9.08, 2.94, 19.35], [3.818, 1.279, 23.409], [9.524, 6.592, 19.316], [10.366, -0.474, 23.026], [3.872, -0.47, 21.444], [9.067, 1.279, 23.4], [2.456, 1.279, 21.929], [7.703, 4.776, 21.916], [9.066, 4.782, 23.396], [6.262, 8.272, 23.445], [5.174, 1.28, 19.102], [1.01, 1.277, 23.452], [5.117, -0.477, 23.029], [3.869, 3.026, 21.445], [0.861, 6.645, 18.252], [0.078, 9.72, 16.75], [6.588, 3.024, 21.638], [3.808, 6.295, 19.226], [5.116, 6.524, 23.023], [7.708, 7.704, 15.688], [5.116, 3.025, 23.03], [7.704, 1.276, 21.922], [8.064, 4.828, 19.862], [5.054, 4.654, 19.549], [1.339, 3.027, 21.639], [7.7, 2.95, 17.916], [6.61, 4.985, 16.239], [9.116, 6.526, 21.433], [6.589, -0.475, 21.635], [10.4, 8.621, 19.299], [1.58, 5.699, 13.713], [6.761, 8.212, 17.434], [10.364, 3.027, 23.028], [6.182, 7.625, 14.11], [2.453, 4.778, 21.923], [1.008, 4.779, 23.446], [9.12, -0.47, 21.438], [8.297, 6.479, 17.743], [3.867, 6.524, 21.439], [6.261, 1.273, 23.449], [3.801, -0.257, 19.356], [7.522, -0.367, 17.783], [7.953, 1.252, 19.904], [8.94, -0.427, 19.273], [2.295, -0.123, 18.025], [2.764, 1.364, 19.93], [3.812, -0.042, 15.384], [6.683, 1.165, 15.572], [10.364, 6.526, 23.02], [7.92, 8.263, 19.666], [1.335, 6.527, 21.628], [3.819, 8.275, 23.395], [7.703, 8.276, 21.915], [3.842, 3.014, 19.222], [6.717, 9.548, 13.854], [6.587, 6.526, 21.627], [1.01, 8.274, 23.445], [8.438, 5.798, 15.657], [9.068, 8.277, 23.39], [3.817, 4.779, 23.4], [0.406, 3.146, 16.388], [1.441, 4.01, 10.598], [1.352, 8.558, 17.863], [7.541, 4.259, 12.884], [3.556, 4.936, 13.168], [2.933, 8.238, 19.61], [4.254, 1.493, 12.589], [1.24, 1.03, 15.276], [5.017, 3.045, 17.325], [0.151, 9.911, 14.712], [6.409, 1.449, 17.484], [4.892, 9.575, 17.733], [10.415, 5.512, 15.996], [2.565, 4.756, 19.772], [0.456, 3.924, 14.41], [6.683, 4.902, 18.331], [2.898, 1.294, 14.037], [4.767, 5.948, 14.504], [7.462, 6.045, 13.81], [3.276, 5.415, 17.31], [8.858, 3.983, 14.323], [3.395, 3.5, 14.74], [2.314, 2.889, 17.882]]}, "run_times": ["melt and quench of 2 cells with the learned potential PET-MAD, 64 runs (166 atoms): 2,500 to 6,075 s each on 4 vCPUs (AMD EPYC, Intel Xeon).", "r²SCAN relaxation, 127 runs (166 atoms): 131 to 1,155 s each on 16 vCPUs (AMD EPYC, Intel Xeon).", "HSE06 single point, 4 runs (166 atoms): 437 to 1,219 s each on 16 vCPUs (AMD EPYC, Intel Xeon)."]}